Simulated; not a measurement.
{"formula": "RhCuZn4", "space_group": "Cmcm", "property": "Bader charges", "method": {"name": "r²SCAN, with Bader's analysis of the density", "program": "our DFT code", "known_error": "In our tests on over 100 crystals, our DFT code's and VASP's mean charges of an element differed by 0.01 e in the median, and by about 0.3 e at most, in perchlorates, where our DFT code's match a calculation with all the electrons."}, "notes": ["Sites are numbered by element in the order of the structure's list, and are given only where an element's atoms differ by 0.05 e or more.", "A Bader charge is not an oxidation state: in a salt it's usually smaller, and in an alloy it also counts how the atoms share the space.", "Our own script averages the atoms' charges, and gives any maximum of the density on a bond between two like atoms of a non-metal or metalloid to those atoms.", "Electrons between the atoms, as in an electride, count as an atom's unless the density has a maximum there."], "structure": {"cell": {"a": 3.783, "b": 11.225, "c": 7.479}, "sites": [["Rh", "4c", 0, 0.1601, 0.25], ["Cu", "4c", 0, 0.8385, 0.25], ["Zn", "4a", 0, 0, 0], ["Zn", "4c", 0, 0.4999, 0.25], ["Zn", "8f", 0, 0.3273, 0.5003]], "relaxed_in": "r²SCAN", "starting_structure": "a calculated one from the Alexandria database"}, "values": {"mean_charges_e": {"Rh": -0.71, "Cu": -0.06, "Zn": 0.19}, "charges_of_unlike_sites_e": {"Zn1": 0.15, "Zn2": 0.15, "Zn3": 0.23}, "mean_basin_volumes_Å3": {"Rh": 17.3, "Cu": 12.7, "Zn": 12.4}}, "ground_state": {"method": "r²SCAN", "program": "our DFT code", "energy_above_hull_meV_per_atom": 59, "magnetic_order": "none"}, "run_times": {"this_property": ["Our DFT code, r²SCAN single point with Bader charges (12 atoms, 600 k-points): 19 s on 16 vCPUs (AMD EPYC)."]}}